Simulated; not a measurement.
{"formula": "Al4C3", "space_group": "R-3m", "property": "point defect", "of": {"defect": "B on C's site", "site": ["C", "3a", 0, 0, 0]}, "method": {"name": "HSE06 supercell at one k-point, with the atoms held where r²SCAN left them after a search in PBEsol, and corrected for its size", "program": "VASP 6.6.1, with our DFT code for the band gap and the permittivities, and pydefect 0.10.1 for the correction", "known_error": "Only two deep acceptors' levels were checked, which were 0.06 and 0.13 eV deeper than measured."}, "notes": ["Only the nearest neighbours are listed, so longer bonds may be left out.", "The remaining notes are on the crystal's structure and ground state.", "The gap in r²SCAN is typically 20 to 30% too narrow, by our tests."], "caution": "Some of these results are doubtful; see the notes after them.", "values": {"host_band_gap_eV": 2.16, "stable_charges": [0, -1], "transition_levels": [{"charges": "0/-1", "above_valence_band_eV": null, "below_conduction_band_eV": null}]}, "structure": {"cell": {"a": 3.337, "c": 24.948}, "sites": [["Al", "6c", 0, 0, 0.1301], ["Al", "6c", 0, 0, 0.2935], ["C", "3a", 0, 0, 0], ["C", "6c", 0, 0, 0.2168]], "relaxed_in": "r²SCAN", "starting_structure": "a measured one from the Crystallography Open Database"}, "ground_state": {"method": "r²SCAN", "program": "our DFT code", "energy_above_hull_meV_per_atom": 0, "magnetic_order": "none"}, "notes_on_the_results": {"notes": ["Charges from +1 to −1 were calculated, in a supercell of 63 atoms whose images lie 9.8 Å apart. There, at one k-point, VASP relaxed seven defect structures with PBEsol, and then, with r²SCAN, the best at each charge that the defect held. A relaxation stops, often at its first step in the second functional, once it is predicted to gain under 4 meV more in the first or 8 meV in the second, and that gain is counted. One that runs out of steps may have up to 50 meV left. The size correction (after Kumagai and Oba) uses a static permittivity of 15.3 to 17.1 by axis. Of two sites it is on the one that is lowest at a charge of −1, by 2.23 eV in PBEsol. Its other charges were started only there, and on another site its levels may differ.", "VASP then ran HSE06 on two of the defect's structures and on the perfect cell, with the atoms held. Those are the states that were stable in r²SCAN or might become so, and the hybrid hasn't tested any other charge. The valence-band top is the perfect cell's highest level, moved by r²SCAN's step from its k-point to the true top, and the gap of 2.2 eV is HSE06's by our DFT code.", "A carrier that is widely spread in r²SCAN isn't shown to be localised in the hybrid. In so small a cell its exchange with itself and the size correction then make its level too deep, so that isn't settled. In our tests such acceptors came out 0.15 to 0.35 eV deeper than measured.", "As the Fermi level rises through the gap, the defect's charge goes from 0 to −1. (0/−1) isn't settled, and came out 0.15 eV above the valence-band top and 2.01 eV below the conduction-band bottom. No positive state was found to be stable in the gap.", "Counting from the valence-band top, the study from r²SCAN's energies, in the same gap, has (0/−1) shallow, about 0.092 eV from its own band's edge by a hydrogen-like model.", "At a charge of −1, it has 6 Al at 2.16 Å, where C had 6 Al at 2.17 Å. At a charge of 0, with one unpaired electron and 31% of the atoms' spin on one B and two C, it has 6 Al at 2.17 Å, where C had 6 Al at 2.17 Å."]}, "run_times": {"this_property": ["Our DFT code, r²SCAN single point (7 atoms, 121 k-points): 3 s on 4 vCPUs (AMD EPYC).", "Our DFT code, HSE06 single point with band energies (7 atoms, 121 k-points, bands at 3 k-points): 17 s on 16 vCPUs (AMD EPYC).", "Our DFT code, r²SCAN single point with band energies (7 atoms, 432 k-points, bands at 4 k-points): 2 s on 4 vCPUs (AMD EPYC).", "Our DFT code, r²SCAN DFPT Γ-point phonons, permittivity and Born charges with their ground state (7 atoms, 256 k-points, 256-point k-mesh for the field's response in a reduced basis): 94 s on 16 vCPUs (Intel Xeon).", "pydefect, finite-size charge corrections, 9 runs: 2 to 3 s each on 4 vCPUs, summing to 21 s.", "Its runs, timed or not, include those on the perfect crystal, and the semilocal search for the defect's structures."]}}